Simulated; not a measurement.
{"formula": "SnTe", "space_group": "Fm-3m", "property": "a calculation that gave no result", "of": "relaxed structure and ground state", "method": {"name": "HSE06", "program": "VASP 6.6.1", "in_general": "The crystal is relaxed with density functional theory in VASP, a plane-wave PAW code, using HSE06, a hybrid functional with a quarter of exact exchange at short range, with spin. DFT starts from a learned potential's guess (PET-MAD or PET-OMat) where that lies near the starting structure, and from the starting structure too where the guess goes far. A few collinear magnetic orders are tried wherever a moment survives, and the relaxation keeps the starting symmetry unless such an order lowers it. All this is at 0 K, for perfectly ordered crystals, without zero-point energy, spin–orbit coupling, a Hubbard U or long-range dispersion forces. VASP gives the energies, forces and stresses, and our own optimiser moves the atoms and the cell, with the stress corrected for the finite cutoff."}, "notes": ["Its times may leave out other runs that it had begun."], "structure": {"relaxed_in": null, "starting_structure": "a measured one from the Crystallography Open Database", "before_relaxation": {"space_group": "Fm-3m", "cell": {"a": 6.32}, "sites": [["Sn", "4a", 0, 0, 0], ["Te", "4b", 0.5, 0.5, 0.5]]}}, "notes_on_the_results": {"notes": ["The electrons did not reach self-consistency."]}, "run_times": {"this_calculation": ["VASP, r²SCAN single point, 2 runs (2 atoms): 16 s (4×4×4 k-mesh, spin-polarised, light settings) and 18 s (7×7×7 k-mesh) on 4 vCPUs (AMD EPYC).", "The learned potential PET-OMat, finite-difference Hessian to precondition DFT's relaxation, 2 runs (2 atoms): 9 to 11 s each on 4 vCPUs (AMD EPYC).", "VASP, r²SCAN relaxation (2 atoms, 5×5×5 k-mesh, 3 steps): 45 s on 4 vCPUs (AMD EPYC).", "VASP, HSE06 relaxation, with its SCF unconverged (2 atoms, 4×4×4 k-mesh): 15 min on 16 vCPUs (AMD EPYC).", "VASP, check of an input that wasn't run, unfinished: 2 s on 16 vCPUs (AMD EPYC).", "Together these used 4.2 vCPU-hours."]}}